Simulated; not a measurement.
{"formula": "K4IrH6", "space_group": "Im-3m", "property": "plasma frequency and Fermi velocity", "method": {"name": "r²SCAN", "program": "The DFT code and BoltzTraP2 26.3.1", "known_error": "In our tests on 28 metals, its plasma frequencies missed the measured ones by 13% in the median and were mostly too high, most of all in the magnets Fe and FeSn, at 1.7 and 2.6 times the measured."}, "notes": ["BoltzTraP2 interpolated the bands from 47 irreducible k-points. The sums over the Fermi surface are at 300 K, without spin–orbit coupling. The plasma frequency is Drude's, unscreened. All electrons are taken to have one mean free path λ, which isn't calculated. Correlations that make electrons heavier are left out."], "structure": {"cell": {"a": 7.884}, "sites": [["K", "8c", 0.25, 0.25, 0.25], ["Ir", "2a", 0, 0, 0], ["H", "12e", 0.2138, 0, 0]], "relaxed_in": "r²SCAN", "starting_structure": "a calculated one from the Alexandria database"}, "values": {"plasma_frequency_eV": 2.07, "rms_fermi_velocity_1e5_m_per_s": 4.12, "resistivity_times_mean_free_path_1e-16_ohm_m2": 48.9}, "ground_state": {"method": "r²SCAN", "program": "dft", "energy_above_hull_meV_per_atom": 68, "magnetic_order": "none"}, "notes_on_the_results": {"notes": ["On their own k-mesh, these sums have 0.22 states per eV and atom at the Fermi level.", "The remaining notes are on the crystal's structure and ground state.", "The crystal's relaxation began in space group P4/mnc with 22 atoms in the primitive cell, and ended within 0.03 Å of the higher symmetry of space group Im-3m.", "The ground state's Fermi level lies about 1.1 eV above a gap of about 1.5 eV, with 1 electron between them for every 11 atoms."]}, "run_times": {"this_property": ["r²SCAN single point with band energies, 2 runs (11 atoms, 6×6×6 k-mesh): 9 s (bands at 20 k-points) and 11 s (bands at 47 k-points) on 4 vCPUs (Intel Xeon).", "r²SCAN single point with band energies (11 atoms, 6×6×6 k-mesh, bands at 320 k-points): 13 s on 16 vCPUs (AMD EPYC).", "BoltzTraP2, band interpolation and Boltzmann transport, 2 runs (11 atoms, 2 bands): 2 s (20 irreducible k-points) and 2 s (47 irreducible k-points) on 4 vCPUs (AMD EPYC).", "Together these used 5.1 vCPU-minutes."]}}